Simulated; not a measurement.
{"formula": "ZrCuGeSb", "space_group": "P4/nmm", "property": "Bader charges", "method": {"name": "r²SCAN, with Bader's analysis of the density", "program": "our DFT code", "known_error": "In our tests on over 100 crystals, our DFT code's and VASP's mean charges of an element differed by 0.01 e in the median, and by about 0.3 e at most, in perchlorates, where our DFT code's match a calculation with all the electrons."}, "notes": ["A Bader charge is not an oxidation state: in a salt it's usually smaller, and in an alloy it also counts how the atoms share the space.", "Our own script averages the atoms' charges, and gives any maximum of the density on a bond between two like atoms of a non-metal or metalloid to those atoms.", "Electrons between the atoms, as in an electride, count as an atom's unless the density has a maximum there.", "The values leave out spin–orbit coupling."], "values": {"mean_charges_e": {"Zr": 1.5, "Cu": 0.0, "Ge": -0.64, "Sb": -0.86}, "mean_basin_volumes_Å3": {"Zr": 15.0, "Cu": 13.8, "Ge": 20.7, "Sb": 25.6}}, "structure": {"origin_choice": 2, "cell": {"a": 3.869, "c": 10.045}, "sites": [["Zr", "2c", 0.25, 0.25, 0.2863], ["Cu", "2a", 0.75, 0.25, 0], ["Ge", "2b", 0.75, 0.25, 0.5], ["Sb", "2c", 0.25, 0.25, 0.8208]], "relaxed_in": "r²SCAN", "starting_structure": "a calculated one from the Alexandria database"}, "ground_state": {"method": "r²SCAN", "program": "our DFT code", "energy_above_hull_meV_per_atom": 41, "magnetic_order": "none"}, "run_times": {"this_property": ["Our DFT code, r²SCAN single point with Bader charges (8 atoms, 588 k-points): 21 s on 4 vCPUs (AMD EPYC)."]}}